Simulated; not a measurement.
{"fragment": "AlH3F", "formula": "AlH3F", "face": "Al₃Ti(110)", "about": "Part of a network of reactions for the thermal atomic layer deposition of Al3Ti on itself. The slab was cut from the crystal at rev-vdW-DF2's lattice (a = 3.833, c = 8.610 Å), and is 8.1 Å thick, with its lowest 57% of atoms held and Al outermost. In rev-vdW-DF2 it had the lowest surface energy of 23 endings of 9 low-index faces that aren't polar, each in its smallest cell, at chemical potentials midway between those of the film's equilibria with its two neighbouring solids. In rev-vdW-DF2's tests of this slab with Cl, CO and an adatom, a finer k-mesh than the energies' moved an energy of adsorption by up to 0.03 eV (1.9%), a wider cell (where the site was the same) by 0.007 eV (0.5%), and more held layers by 0.07 eV (4.5%), where the percentages are of those energies' mean size.", "method": "Plane-wave PAW DFT. rev-vdW-DF2 made the structures and vibrations, from starts that learned potentials proposed, and r²SCAN+rVV10, optB88-vdW and RPBE are single points on those structures. optB88-vdW is close kin to rev-vdW-DF2, so their agreement shows little, and RPBE has no dispersion, so it binds large fragments too weakly. A star marks what is adsorbed. Each fragment is alone in its cell on a clean face, where a film that grows is crowded and rough. Energies are electronic, with no zero-point energy unless they say so. The slab is Al66Ti18, with its lowest 48 atoms held, in a cell of 1.40 nm² by 25 Å, with a dipole correction. Its k-mesh is 2×2 shifted for structures and 3×3 shifted for energies, which are extrapolated from a Gaussian smearing of 0.2 eV. Each energy had a search for lower electronic states. rev-vdW-DF2's also tested for a magnet, and the other methods have spin only where it found one. Free molecules and solids were relaxed in rev-vdW-DF2 too, in cells and meshes of their own, and each method has one cutoff for them and the slab. Atoms count as bonded within 1.22 times the sum of their covalent radii plus 0.1 Å, and hollows of different stacking aren't told apart. Wavenumbers are with the slab held still, so by the reduced mass the stretch of a bond to one of its atoms is too low, by up to about half where that atom is much the lighter.", "search": "The learned potential PET-MAD relaxed 40 starts, which were made by docking it at random sites. It then tried 16 changes to the lowest. Another learned potential relaxed 96 more starts. DFT relaxed 5 of the proposed structures.", "known_errors": ["Against 9 binding energies of H, O and small molecules on Ru, Rh and Ir, derived from measurements, the mean absolute error was 0.33 eV (29% of the mean size) in rev-vdW-DF2, 0.49 (43%) in r²SCAN+rVV10, 0.33 (29%) in optB88-vdW and 0.29 (25%) in RPBE. In rev-vdW-DF2, all of them were too strong. RPBE's error is mostly that of NH₃ and two alkanes, which it binds too weakly or not at all. In rev-vdW-DF2, 7 differences between them of over 0.2 eV (0.61 on average) were 25% off, and 100% had the right sign. So rev-vdW-DF2 missed our pass mark (0.2 eV and 25%, with differences under 50% off and 85% right in sign). Trends between faces are barely tested. No measured case had a halogen, a precursor or a large ligand, or was on Mo or a compound.", "In all 26 whole reactions that were checked against tabulated enthalpies (of metal halides, carbonyls and RuO₄), all four methods put the way from the gaseous precursor to the film too far uphill, by a mean 1.6 to 1.9 eV a molecule (47% to 57% of the mean size). Their spread doesn't show this error, and how it's shared among the steps is unknown.", "A random 75 early fragments were searched again, about three times as hard and from another seed. In rev-vdW-DF2 that found a state over 0.1 eV lower (3% of a mean formation energy) in 6 of them, by at most 0.8 eV. The larger ones among them had had about 50 to 65 starts on PET-MAD, where later ones have 112."], "first_starts_that_became_something_else_on_PET-MAD": {"AlH2F* + H*": 10, "AlHF* + H2*": 1}, "formation_energy_eV": {"reaction": "Al(solid) + HF(g) + H2(g) → AlH3F*", "rev-vdW-DF2": -2.32, "r²SCAN+rVV10": -2.52, "optB88-vdW": -2.51, "RPBE": -1.66, "range": "0.86 eV, 38% of their mean size (0.20 eV without RPBE)", "signs": "agree"}, "in_rev-vdW-DF2": {"bonded": "Al to 2 Al and 1 Ti; F to 1 Al; H to 1 Al; H to 1 Al and 1 Ti", "bonds_to_the_slab_Å": {"Al1–Al(s)": [2.61, 2.82], "Al1–Ti(s)": [2.81], "F2–Al(s)": [1.88], "H3–Al(s)": [1.74], "H5–Ti(s)": [1.85], "H5–Al(s)": [1.99]}, "own_bonds_Å": {"Al1–F2": 1.86, "Al1–H3": 1.77, "Al1–H4": 1.59, "Al1–H5": 1.89}, "bader_charge_e": -1.56, "bader_charges_e": {"Al1": 1.84, "F2": -0.96, "H3": -0.88, "H4": -0.7, "H5": -0.86}, "work_function_eV": {"clean": 4.3, "with_it": 4.5}, "d_band_centre_of_the_bonded_atoms_when_clean_eV": 1.23, "largest_move_of_a_slab_atom_Å": 0.16, "poses_and_their_eV_above_it_on_the_structures_mesh": [["Al to 2 Al and 1 Ti; F to 1 Al; H to 1 Al; H to 1 Al and 1 Ti", 0.0], ["Al to 3 Al and 1 Ti; F to 1 Al; H to 1 Al and 1 Ti; H to 1 Al", 0.0], ["Al to 4 Al and 1 Ti; F to 1 Al; H to 1 Al (×2)", 0.18]], "structure_Å": "Al1 0.00 0.00 1.57; F2 1.40 -1.19 1.86; H3 -1.15 -1.34 1.75; H4 -0.19 0.92 2.84; H5 1.20 0.84 0.37; Ti(s) 0.24 0.52 -1.18; Al(s) -1.24 -1.72 0.05; Al(s) 1.66 -1.74 0.08; Al(s) 1.57 2.75 -0.05"}, "doubts": ["Some of these results are doubtful; see the notes after them."], "notes_on_the_results": {"doubts": ["In DFT 2 of its 5 starts didn't stay whole, and the lowest of those became AlH2F* + H*, so this minimum may be a high and short-lived one, whose energy is no guide to how strongly the face binds it."]}, "run_times": ["a search for a fragment's poses with the learned potential PET-MAD (89 atoms): 235 s on 16 vCPUs (Intel Xeon).", "relaxations with a learned potential, and not DFT (89 atoms): 9 s on one shared H100.", "rev-vdW-DF2 relaxation of a slab, 6 runs (84 to 89 atoms): 22 to 558 s each on 16 vCPUs (AMD EPYC, Intel Xeon).", "rev-vdW-DF2 single point on a slab, with a search for lower electronic states, 4 runs (84 to 89 atoms): 16 to 228 s each on 16 vCPUs (AMD EPYC).", "r²SCAN+rVV10 single point on a slab, with a search for lower electronic states, 2 runs (84 to 89 atoms): 87 to 89 s each on 16 vCPUs (AMD EPYC).", "optB88-vdW single point on a slab, with a search for lower electronic states, 2 runs (84 to 89 atoms): 23 to 104 s each on 16 vCPUs (AMD EPYC, Intel Xeon).", "RPBE single point on a slab, with a search for lower electronic states, 2 runs (84 to 89 atoms): 21 to 23 s each on 16 vCPUs (AMD EPYC).", "rev-vdW-DF2 force constants of an adsorbate by finite differences in the DFT code (89 atoms): 267 s on 16 vCPUs (AMD EPYC)."]}